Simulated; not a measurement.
{"formula": "Mg2MnPd4Sb", "space_group": "R-3m", "property": "magnetic moments under pressure", "method": {"name": "r²SCAN, from cells of slightly less and more volume with the shape and atoms relaxed, at 0 K", "program": "dft", "known_error": "In our tests of r²SCAN on three strongly magnetic metals, the net moment's fall with pressure was within 12% of the measured one in two of them, but three times too small in YFe₂, and in 29 crystals whose d ln m/d ln V was 1 or more, another meta-GGA found no magnetic order in half, and typically differed by a factor of two in the rest."}, "notes": ["The values leave out spin–orbit coupling.", "The remaining notes are on the crystal's structure and ground state.", "r²SCAN can give a metal moments that are too large, or that the real one lacks, and can choose the wrong order."], "structure": {"cell": {"a": 4.497, "c": 22.213}, "sites": [["Mg", "6c", 0, 0, 0.2531], ["Mn", "3a", 0, 0, 0], ["Pd", "6c", 0, 0, 0.1226], ["Pd", "6c", 0, 0, 0.3735], ["Sb", "3b", 0, 0, 0.5]], "relaxed_in": "r²SCAN", "starting_structure": "a calculated one from the Alexandria database"}, "values": {"log_moment_slope_with_log_volume": 0.18, "hydrostatic_bulk_modulus_GPa": 119}, "ground_state": {"method": "r²SCAN", "program": "dft", "energy_above_hull_meV_per_atom": 35, "magnetic_order": "antiferromagnetic"}, "notes_on_the_results": {"notes": ["With 2% less and more volume (steps of 0.02 in ln V), and the shape and atoms relaxed, in the same magnetic order, the pressure changes by +2.50 and −2.27 GPa, which is a bulk modulus of 119 GPa. Each 1% of volume changes a by 0.33% and c by 0.34%.", "The integral of the spin density's size, which is 0.63 μB per atom, changes by −0.37% when squeezed and by +0.35% when stretched, so d ln m/d ln V is 0.18."]}, "run_times": {"this_property": ["r²SCAN relaxation in a fixed cell, 5 runs (16 atoms, 432 k-points, spin-polarised): from 22 s (3 steps) to 36 s (4 steps) on 16 vCPUs (AMD EPYC), summing to 2.5 min."]}}